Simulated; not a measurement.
{"formula": "TiCu2Zn", "space_group": "Fm-3m", "property": "plasma frequency and Fermi velocity", "method": {"name": "r²SCAN", "program": "The DFT code and BoltzTraP2 26.3.1", "known_error": "In our tests on 28 metals, its plasma frequencies missed the measured ones by 13% in the median and were mostly too high, most of all in the magnets Fe and FeSn, at 1.7 and 2.6 times the measured."}, "notes": ["BoltzTraP2 interpolated the bands from 145 irreducible k-points. The sums over the Fermi surface are at 300 K, without spin–orbit coupling. The plasma frequency is Drude's, unscreened. All electrons are taken to have one mean free path λ, which isn't calculated. Correlations that make electrons heavier are left out."], "structure": {"cell": {"a": 5.933}, "sites": [["Ti", "4a", 0, 0, 0], ["Cu", "8c", 0.25, 0.25, 0.25], ["Zn", "4b", 0.5, 0.5, 0.5]], "relaxed_in": "r²SCAN", "starting_structure": "a calculated one from the Materials Project"}, "values": {"plasma_frequency_eV": 4.3, "rms_fermi_velocity_1e5_m_per_s": 4.89, "resistivity_times_mean_free_path_1e-16_ohm_m2": 13.4}, "ground_state": {"method": "r²SCAN", "program": "dft", "energy_above_hull_meV_per_atom": 0, "magnetic_order": "none"}, "notes_on_the_results": {"notes": ["On their own k-mesh, these sums have 0.39 states per eV and atom at the Fermi level."]}, "run_times": {"this_property": ["r²SCAN single point with band energies, 3 runs (4 atoms, 1,024 k-points): from 8 s (bands at 145 k-points) to 12 s (bands at 320 k-points) on 4 vCPUs (AMD EPYC), summing to 29 s.", "BoltzTraP2, band interpolation and Boltzmann transport, 2 runs (4 atoms, 4 bands): 7 s (56 irreducible k-points) and 7 s (145 irreducible k-points) on 4 vCPUs (AMD EPYC).", "Together these used 2.9 vCPU-minutes."]}}